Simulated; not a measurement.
{"formula": "In4Te3", "space_group": "Pnnm", "property": "relaxed structure and ground state", "method": {"name": "PBEsol", "program": "dft", "in_general": "The crystal is relaxed with density functional theory in a plane-wave PAW code, using PBEsol, a GGA functional, with spin. DFT starts from a learned potential's guess (PET-MAD or PET-OMat) where that lies near the starting structure, and from the starting structure too where the guess goes far. A few collinear magnetic orders are tried wherever a moment survives, and the relaxation keeps the starting symmetry unless such an order lowers it. All this is at 0 K, for perfectly ordered crystals, without zero-point energy, spin–orbit coupling, a Hubbard U or long-range dispersion forces.", "caveats": ["Spin–orbit coupling, which is left out, may narrow or close this gap. In our tests on 257 tellurides, pooled over methods from PBE and r²SCAN to hybrids and G₀W₀, it took 0.2 eV off the gap in the median, and up to 0.6."]}, "values": {"volume_Å3_per_atom": 31.13, "density_g_per_cm3": 6.42, "formation_energy_eV_per_atom": -0.248, "band_gap_eV": 0.07, "least_direct_gap_eV": 0.07, "magnetic_order": "none"}, "structure": {"cell": {"a": 12.692, "b": 15.378, "c": 4.466}, "sites": [["In", "4g", 0.0239, 0.1823, 0], ["In", "4g", 0.1031, 0.4278, 0], ["In", "4g", 0.1471, 0.0324, 0], ["In", "4g", 0.1569, 0.7127, 0], ["Te", "4g", 0.3521, 0.4168, 0], ["Te", "4g", 0.3637, 0.0922, 0], ["Te", "4g", 0.3661, 0.7756, 0]], "relaxed_in": "PBEsol", "starting_structure": "a measured one from the Crystallography Open Database", "before_relaxation": {"space_group": "Pnnm", "cell": {"a": 12.756, "b": 15.63, "c": 4.441}, "sites": [["In", "4g", 0.0248, 0.1831, 0], ["In", "4g", 0.1019, 0.4276, 0], ["In", "4g", 0.1459, 0.036, 0], ["In", "4g", 0.1551, 0.7154, 0], ["Te", "4g", 0.3519, 0.4223, 0], ["Te", "4g", 0.3605, 0.0965, 0], ["Te", "4g", 0.3626, 0.7739, 0]]}}, "measured": ["Measured at an unlisted temperature: a = 12.756 Å, b = 15.630 Å and c = 4.441 Å (Hogg and Sutherland, Acta Crystallographica B 29, 2483, 1973; COD 2106339). The relaxed volume is 1.6% smaller. In the measured cell, the relaxed fractional coordinates put every atom within 0.09 Å of its measured place."], "notes_on_the_results": {"notes": ["Relaxed In₄Te₃: space group Pnnm, 28 atoms in the primitive cell, 31.13 Å³ per atom, 6.42 g/cm³", "Neighbours: In1 has 2 In at 2.79 and 2.81 Å and 4 Te (2 at 3.00 and 2 at 3.47 Å) [InTe₄, all to one side, with angles of 80, 91, 96 and 169°]. In2 has 7 Te at 3.16 to 3.78 Å and 1 In at 3.43 Å. In3 and In4 have 1 In at 2.79 to 2.81 Å and 3 Te at 2.83 to 2.91 Å [InTe₃, with angles of 100, 101, 103 and 108°]. Te1 has 5 In (2 at 2.85, 1 at 3.16 and 2 at 3.47 Å). Te2 has 7 In (3 at 2.90 to 2.91 and 4 at 3.40 to 3.78 Å). Te3 has 5 In (1 at 2.83, 2 at 3.00 and 2 at 3.26 Å).", "DFT ends in this structure both from the starting structure and from a learned potential's guess.", "Formation energy: −0.248 eV per atom, from tetragonal In (space group I4/mmm) and trigonal Te (space group P3_121).", "Magnetism: no moments survive from a start with parallel spins.", "Band gap (PBEsol): 0.07 eV, direct, at a point near k = (0, 0.09, 0). Spin–orbit coupling, which is left out, may narrow or close this gap. In our tests on 257 tellurides, pooled over methods from PBE and r²SCAN to hybrids and G₀W₀, it took 0.2 eV off the gap in the median, and up to 0.6. Here k is in the reciprocal axes of the conventional cell."]}, "run_times": {"this_calculation": ["The learned potential PET-MAD, first guess at the structure, which DFT may not use (28 atoms): 17 s on 4 vCPUs (AMD EPYC).", "PBEsol single point, 4 runs (28 atoms, 12 k-points): from 18 s (light settings) to 61 s (spin-polarised) on 4 vCPUs (AMD EPYC), summing to 2.8 min.", "PBEsol relaxation, 3 runs (28 atoms): from 15 s (12 k-points, 6 steps) to 40 s (60 k-points, 8 steps) on 16 vCPUs, summing to 84 s.", "PBEsol single point with band energies, 5 runs (28 atoms, 32 k-points): from 13 s (bands at 15 k-points) to 64 s (bands at 66 k-points) on 16 vCPUs, summing to 2.6 min.", "Together these used 76 vCPU-minutes."]}}